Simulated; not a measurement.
{"formula": "Sr3Ca12Mg", "space_group": "P4/mmm", "property": "plasma frequency and Fermi velocity", "method": {"name": "r²SCAN", "program": "The DFT code and BoltzTraP2 26.3.1", "known_error": "In our tests on 28 metals, its plasma frequencies missed the measured ones by 13% in the median and were mostly too high, most of all in the magnets Fe and FeSn, at 1.7 and 2.6 times the measured."}, "notes": ["BoltzTraP2 interpolated the bands from 3750 irreducible k-points. The sums over the Fermi surface are at 300 K, without spin–orbit coupling. The plasma frequency is Drude's, unscreened. All electrons are taken to have one mean free path λ, which isn't calculated. Correlations that make electrons heavier are left out."], "structure": {"cell": {"a": 5.652, "c": 21.975}, "sites": [["Sr", "1a", 0, 0, 0], ["Sr", "2g", 0, 0, 0.2617], ["Ca", "1c", 0.5, 0.5, 0], ["Ca", "1d", 0.5, 0.5, 0.5], ["Ca", "2h", 0.5, 0.5, 0.2644], ["Ca", "4i", 0, 0.5, 0.1314], ["Ca", "4i", 0, 0.5, 0.3936], ["Mg", "1b", 0, 0, 0.5]], "relaxed_in": "r²SCAN", "starting_structure": "a calculated one from the Alexandria database"}, "values": {"plasma_frequency_eV": 2.86, "rms_fermi_velocity_1e5_m_per_s": 3.21, "resistivity_times_mean_free_path_1e-16_ohm_m2": 21.2, "lowest_plasma_frequency_eV": 2.46, "highest_plasma_frequency_eV": 3.04, "resistivity_times_mean_free_path_along_best_axis_1e-16_ohm_m2": 19.1, "resistivity_times_mean_free_path_along_worst_axis_1e-16_ohm_m2": 27.4}, "ground_state": {"method": "r²SCAN", "program": "dft", "energy_above_hull_meV_per_atom": 31, "magnetic_order": "none"}, "notes_on_the_results": {"notes": ["The plasma frequency is 3.04 eV in the ab plane and 2.46 along c, with a root mean square of 2.86. On their own k-mesh, these sums have 1.34 states per eV and atom at the Fermi level.", "The resistivity times λ is 19.1 × 10⁻¹⁶ Ω m² in the ab plane and 27.4 along c, with a harmonic mean of 21.2."]}, "run_times": {"this_property": ["r²SCAN single point with band energies, 15 runs (16 atoms, 64 k-points): from 12 s (bands at 24 k-points) to 1.8 min (bands at 1,377 k-points) on 16 vCPUs (AMD EPYC), summing to 13 min.", "BoltzTraP2, band interpolation and Boltzmann transport, 6 runs (16 atoms): from 3 s (19 bands, 24 irreducible k-points) to 20 s (19 bands, 1,377 irreducible k-points) on 4 vCPUs (AMD EPYC), summing to 41 s.", "BoltzTraP2, band interpolation and Boltzmann transport (16 atoms, 19 bands, 3,750 irreducible k-points): 80 s on 32 vCPUs (AMD EPYC).", "Together these used 4.3 vCPU-hours."]}}